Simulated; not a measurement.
{"series": "Permittivity and gap: rutile TiO₂ with 1 Mg for Ti and 2 M for Ti in 16 formula units, in the lowest arrangement found, stress-free", "what_changes": "M", "about": "These values are gathered from the members' own records, and the series may have further members that aren't given here. A pair of members is compared in the methods that have both. The methods disagree on it if two put it in opposite orders, each by more than any stated margin, and it's otherwise too close to tell if one is within that margin. Signs are counted likewise. A percentage is null where the mean size is within the margin. Agreement between methods doesn't show that they're right.", "quantities": [{"quantity": "1000 over the mean static permittivity", "methods_and_checks": ["DFT in VASP at 0 K, in small ordered cells, from structures that the learned potential PET-MAD proposed. Each functional has its own relaxations. A ferroelectric cell's permittivity is that of one frozen domain. So a dopant or strain that makes it more polar can lower it here, and yet raise it at room temperature, by bringing the Curie point nearer. No such permittivity has a check against measurements. Of the checks against measurements that bear on such cells, r²SCAN+rVV10 passed 1 and missed 3, as the members' records say. It missed the check of changes with doping and alloying. A doped cell is one arrangement in one shape of cell, either of which can decide the sign of a change. Undoped rutile TiO₂ is much too soft here. Its permittivity in r²SCAN+rVV10 is about 270 along a and 440 along c, against a measured 90 and 167 at room temperature, and 115 and 251 at 4 K (Samara and Peercy). So it probably turns polar too readily with strain or dopants. In PBEsol even the stress-free crystal distorts, by its vibration at (½, ½, ¼), which the real one doesn't."], "members": [{"member": "Sb", "note": "By formal charges, its ions' shifts give a polarisation in µC/cm² of 2.7 in r²SCAN+rVV10, 8.8 in PBEsol and 0.5 in the LDA. In r²SCAN+rVV10 a direction is too flat to resolve, so the value may be as low as 0. Its own record lists a doubt.", "r²SCAN+rVV10": 0.4}, {"member": "Ta", "note": "By formal charges, its ions' shifts give a polarisation in µC/cm² of 2.7 in r²SCAN+rVV10, 7 in PBEsol and 1.5 in the LDA. Its own record lists a doubt.", "PBEsol": 5.0, "LDA": 4.2}]}, {"quantity": "the permittivity between fields of ±1 MV/cm along the most polarisable axis", "methods_and_checks": ["DFT in VASP at 0 K, in small ordered cells, from structures that the learned potential PET-MAD proposed. Each functional has its own relaxations. Of the checks against measurements that bear on such cells, r²SCAN+rVV10 passed none and missed 1, as the members' records say. A doped cell is one arrangement in one shape of cell, either of which can decide the sign of a change."], "members": [{"member": "Sb", "note": "Its own record lists a doubt.", "r²SCAN+rVV10": 228.0, "PBEsol": 303.0, "LDA": 215.0}, {"member": "Ta", "note": "The field switches it in PBEsol. Its own record lists a doubt.", "r²SCAN+rVV10": 247.0, "PBEsol": 319.0, "LDA": 225.0}], "agreement": {"margin": 6.8, "all methods": {"on_each_member's_sign": {"agree": 2, "disagree": 0}, "on_each_pair's_order": {"agree": 1, "disagree": 0}}, "PBEsol against r²SCAN+rVV10": {"on_each_member's_sign": {"agree": 2, "disagree": 0}, "on_each_pair's_order": {"agree": 1, "disagree": 0}, "mean_difference": 73.5, "mean_absolute_difference_as_percent_of_the_mean_size": 30.9, "mean_absolute_difference_in_changes_between_members_as_percent_of_their_mean_size": 15.8}, "LDA against r²SCAN+rVV10": {"on_each_member's_sign": {"agree": 2, "disagree": 0}, "on_each_pair's_order": {"agree": 1, "disagree": 0}, "mean_difference": -17.5, "mean_absolute_difference_as_percent_of_the_mean_size": 7.4, "mean_absolute_difference_in_changes_between_members_as_percent_of_their_mean_size": 47.4}}}, {"quantity": "the gap, in eV", "methods_and_checks": ["DFT in VASP at 0 K, in small ordered cells, from structures that the learned potential PET-MAD proposed. Each functional has its own relaxations, but for the hybrids and any G₀W₀, which are on the r²SCAN+rVV10 structures. Of the checks against measurements that bear on such cells, HSE06 passed 1 and missed none, as the members' records say. A doped cell is one arrangement in one shape of cell, either of which can decide the sign of a change."], "members": [{"member": "Sb", "note": "Its own record lists a doubt.", "r²SCAN+rVV10": 2.23, "PBEsol": 1.89, "LDA": 1.8, "HSE06": 3.41, "dielectric-dependent hybrid": 3.17}, {"member": "Ta", "note": "Its own record lists a doubt.", "r²SCAN+rVV10": 2.22, "PBEsol": 1.91, "LDA": 1.83, "HSE06": 3.4, "dielectric-dependent hybrid": 3.12}], "agreement": {"margin": 0.02, "all methods": {"on_each_member's_sign": {"agree": 2, "disagree": 0}, "on_each_pair's_order": {"agree": 0, "disagree": 1}}, "PBEsol against r²SCAN+rVV10": {"on_each_member's_sign": {"agree": 2, "disagree": 0}, "on_each_pair's_order": {"agree": 0, "disagree": 0, "too_close_to_tell": 1}, "mean_difference": -0.325, "mean_absolute_difference_as_percent_of_the_mean_size": 14.6, "mean_absolute_difference_in_changes_between_members_as_percent_of_their_mean_size": null}, "LDA against r²SCAN+rVV10": {"on_each_member's_sign": {"agree": 2, "disagree": 0}, "on_each_pair's_order": {"agree": 0, "disagree": 0, "too_close_to_tell": 1}, "mean_difference": -0.41, "mean_absolute_difference_as_percent_of_the_mean_size": 18.4, "mean_absolute_difference_in_changes_between_members_as_percent_of_their_mean_size": null}, "HSE06 against r²SCAN+rVV10": {"on_each_member's_sign": {"agree": 2, "disagree": 0}, "on_each_pair's_order": {"agree": 0, "disagree": 0, "too_close_to_tell": 1}, "mean_difference": 1.18, "mean_absolute_difference_as_percent_of_the_mean_size": 53.0, "mean_absolute_difference_in_changes_between_members_as_percent_of_their_mean_size": null}, "dielectric-dependent hybrid against r²SCAN+rVV10": {"on_each_member's_sign": {"agree": 2, "disagree": 0}, "on_each_pair's_order": {"agree": 0, "disagree": 0, "too_close_to_tell": 1}, "mean_difference": 0.92, "mean_absolute_difference_as_percent_of_the_mean_size": 41.3, "mean_absolute_difference_in_changes_between_members_as_percent_of_their_mean_size": null}}}]}